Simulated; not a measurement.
{"formula": "TlNi(CO3)2", "space_group": "R-3", "property": "relaxed structure and formation energy", "method": {"name": "r²SCAN+U (U = 2.4 eV on Ni)", "program": "our DFT code", "known_error": "On oxides and halides with a U in our tests, it missed measured formation enthalpies by 0.03 eV per atom and volumes by 1% on average. Its competing phases and elements may have used any of our builds. Put on one zero, their energies agreed within 0.13 meV per atom in nine of ten, but about one magnetic run in fifty ended in another state."}, "notes": ["A learned potential took the relaxation's first steps, and DFT finished it. No distortion of lower symmetry was looked for, except any that an order of spins or orbitals brings, so the crystal may be unstable against one.", "The values with spin–orbit coupling rest on a further run, with no atom moved and the spins started along c. All the others leave it out. In our tests on six compounds, our DFT code and VASP differed by 0.01 eV per atom on average in the coupling's effect on the formation energy.", "The hull is built from a list of measured and predicted phases of these elements, in the same method. Most of those were relaxed by a learned potential and then loosely by DFT, which in a few left the potential's cell as it was.", "The energies of the metals with a U, and of O₂, F₂ and Cl₂, each have a shift that is fitted to measured formation enthalpies.", "Our list of phases has no other structure of this formula, so none was compared.", "Its gap is called direct or indirect in the zone of the magnetic cell, which is twice as large as the crystal's primitive cell and folds its bands.", "In our tests on oxides of divalent Mn or Ni, the gap in r²SCAN with a U was mostly too narrow, by up to 1.8 eV.", "r²SCAN+U can choose the wrong magnetic order, or give one to a crystal that really has none."], "caution": "Some of these results are doubtful; see the notes after them.", "structure": {"cell": {"a": 4.865, "c": 16.452}, "sites": [["Tl", "3a", 0, 0, 0], ["Ni", "3b", 0, 0, 0.5], ["C", "6c", 0, 0, 0.2377], ["O", "18f", 0.0461, 0.2843, 0.2393]], "relaxed_in": "r²SCAN+U (U = 2.4 eV on Ni)", "before_relaxation": {"source": "a calculated one from the Alexandria database", "space_group": "R-3", "cell": {"a": 4.921, "c": 16.77}, "sites": [["Tl", "3a", 0, 0, 0], ["Ni", "3b", 0, 0, 0.5], ["C", "6c", 0, 0, 0.2373], ["O", "18f", 0.0444, 0.2833, 0.2388]]}}, "values": {"formation_energy_eV_per_atom": -1.342, "energy_above_hull_meV_per_atom": 64, "band_gap_eV": 0.19, "gap_is_direct": false, "least_direct_gap_eV": 0.37, "density_g_per_cm3": 5.66, "volume_Å3_per_atom": 11.24, "magnetic_order": "antiferromagnetic", "kind_of_order_is_decided_in_this_method": true, "net_moment_μB_per_formula_unit": 0.0, "formation_energy_with_spin_orbit_eV_per_atom": -1.326, "band_gap_with_spin_orbit_eV": 0.19, "dimensions_of_bonding": 3, "is_polar": false, "nearest_neighbours_Å": {"C–O": 1.29, "Ni–O": 2.06, "Tl–O": 2.51}, "neighbours": {"Tl": "6 O at 2.51 Å [TlO₆ octahedron, angles 86 to 94°]", "Ni": "6 O at 2.06 Å [NiO₆ octahedron]", "C": "3 O at 1.29 Å", "O": "1 C at 1.29 Å, 1 Ni at 2.06 Å (C–O–Ni 129°) and 1 Tl at 2.51 Å"}, "shortest_distances_of_other_pairs_Å": {"Tl–Ni": 3.93}, "lowest_mixture_of_other_formulas": [{"formula": "NiCO3", "space_group": "R-3c", "share_of_atoms": 0.5, "formation_energy_eV_per_atom": -1.506, "structure_is_from": "the Materials Project"}, {"formula": "TlCO3", "space_group": "R-3", "share_of_atoms": 0.5, "formation_energy_eV_per_atom": -1.305, "structure_is_by_analogy": true}], "energy_above_that_mixture_meV_per_atom": 64}, "notes_on_the_results": {"notes": ["Through its 6 O, Tl shares corners with 6 Ni and 6 C. Through its 6 O, Ni shares corners with 6 Tl and 6 C. Through its 3 O, C shares corners with 3 Tl and 3 Ni.", "The formation energy is relative to hcp Tl, Ni's fitted energy, graphite and O₂'s fitted energy.", "In its magnetic order, a distortion strains the crystal by up to 0.5% and shifts atoms by up to 0.01 Å, which is averaged out in the structure that is given.", "Occupations of the d shells' natural orbitals, out of 1 for each spin, with U = 2.4 eV on Ni: Ni, majority 1.00 × 3, 0.99 × 2 and minority 1.00 × 2, 0.99, 0.13, 0.12.", "The electrons with a U may settle in several states, and this is the lowest that a search found in this cell.", "Spin–orbit coupling changes the gap by at most a third, and on average narrows the direct gaps by under a third of the least one, so the bands are taken not to be inverted by it."]}, "run_times": {"relaxation_and_ground_state": ["The learned potential PET-OMat, first guess at the structure, which DFT may not use (10 atoms): 11 s on 4 vCPUs (AMD EPYC).", "Our DFT code, r²SCAN+U single point, 10 runs: from 7 s (10 atoms, 81 k-points, spin-polarised) to 38 s (10 atoms, 100 k-points, spin-polarised, light settings) on 4 vCPUs (Intel Xeon), summing to 2.8 min.", "Our DFT code, r²SCAN+U single point, 6 runs (spin-polarised): from 8 s (20 atoms, 98 k-points, light settings) to 19 s (20 atoms, 160 k-points) on 16 vCPUs, summing to 76 s.", "Our DFT code, r²SCAN+U search for the lowest filling of the orbitals, 2 runs (spin-polarised, light settings): 7 s (10 atoms, 25 k-points) and 27 s (20 atoms, 18 k-points) on 4 vCPUs (Intel Xeon).", "Our DFT code, r²SCAN+U relaxation, 4 runs (spin-polarised): from 12 s (10 atoms, 432 k-points, 7 steps) to 44 s (10 atoms, 360 k-points, 8 steps) on 16 vCPUs (Intel Xeon), summing to 2.0 min.", "Our DFT code, r²SCAN+U single point with band energies, 3 runs (20 atoms, spin-polarised): from 8 s (60 k-points, bands at 14 k-points) to 34 s (160 k-points, bands at 30 k-points) on 16 vCPUs (Intel Xeon), summing to 75 s.", "Our DFT code, r²SCAN+U+SOC single point with band energies, 2 runs (20 atoms, 60 k-points): 36 s (with a search for the band edges over many further k-points) and 37 s (bands at 14 k-points) on 16 vCPUs (Intel Xeon).", "Together these used 1.8 vCPU-hours."]}}